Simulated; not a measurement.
{"formula": "MgInGa14", "space_group": "Amm2", "property": "orbital make-up of the electronic states", "method": {"name": "r²SCAN, with Löwdin's projections of the states", "program": "our DFT code", "known_error": "In our tests on 61 crystals, our DFT code and VASP agreed within 0.05 eV on a centre and 1 point on a share nine times in ten, but another choice of orbitals often changes a share by 10 to 60% of itself, and typically moves a centre by 0.1 eV, or by 0.3 for an early metal's d and 0.7 for a metal's p."}, "notes": ["Our DFT code projects the states on free atoms' orbitals, made orthogonal by Löwdin's method, and our own script averages over energy, so counts and shares are approximate.", "A shell's centre is the mean energy of the middle 80% of its filled states, over all its element's atoms, and its marks are the means around their 10% and 90% points. Its count includes its share of the bonds, so a formally empty shell has one too.", "Energies are from the Fermi level, and states are counted down to −17 eV. A shell may have gaps between its marks, so its centre is a mean and needn't be a level. Weight in a distant band can pull a mark far out, and the centre too.", "Densities of states are of both spins, and are converged to about 5%, except beside narrow peaks and in dips. Those at the Fermi level are averaged over about 0.1 eV, so beside a steep edge they take in its tail.", "The rest of the states lies in shells that aren't named, such as most elements' outer s, or in no orbital, as between the atoms. Most metals' empty p shells aren't projected on, so their neighbours' counts and shares take in part of that weight.", "These states are calculated without spin–orbit coupling, which would split In 5p."], "caution": "The crystal's structure or ground state is in some doubt; see the notes after the results.", "structure": {"cell": {"a": 7.87, "b": 7.706, "c": 9.95}, "sites": [["Mg", "2a", 0, 0, 0], ["In", "2a", 0, 0, 0.4689], ["Ga", "2b", 0.5, 0, -0.0086], ["Ga", "2b", 0.5, 0, 0.4344], ["Ga", "4c", 0.247, 0, 0.7886], ["Ga", "4c", 0.2489, 0, 0.23], ["Ga", "4d", 0, 0.2414, 0.7415], ["Ga", "4e", 0.5, 0.2642, 0.262], ["Ga", "8f", 0.2762, 0.2733, 0.0503]], "relaxed_in": "r²SCAN", "starting_structure": "a calculated one from the Alexandria database"}, "values": {"filled_shells": {"In 5s": {"electrons_per_atom": 1.1, "centre_eV": -4.9, "lower_mark_eV": -9.2, "upper_mark_eV": -1.1}, "In 5p": {"electrons_per_atom": 1.8, "centre_eV": -4.1, "lower_mark_eV": -9.1, "upper_mark_eV": -0.7}, "Ga 4s": {"electrons_per_atom": 1.2, "centre_eV": -5.5, "lower_mark_eV": -10.0, "upper_mark_eV": -1.3}, "Ga 4p": {"electrons_per_atom": 1.9, "centre_eV": -4.08, "lower_mark_eV": -9.1, "upper_mark_eV": -0.7}}, "states_at_the_fermi_level_per_eV_per_atom": 0.39, "mean_states_per_eV_per_atom_in_ranges_from_the_fermi_level": {"−1.5 to 0 eV": 0.37, "−0.3 to 0 eV": 0.38, "0 to 0.3 eV": 0.37, "0 to 1.5 eV": 0.38}, "shares_at_the_fermi_level_percent": {"Ga 4p": 65, "Ga 4s": 25, "In 5p": 4, "In 5s": 2, "the rest": 4}, "states_at_the_fermi_level_per_eV_per_atom_of_its_element": {"In 5s": 0.11, "In 5p": 0.27, "Ga 4s": 0.11, "Ga 4p": 0.29}}, "ground_state": {"method": "r²SCAN", "program": "our DFT code", "energy_above_hull_meV_per_atom": 126, "magnetic_order": "none"}, "notes_on_the_results": {"notes": ["Within 1.5 eV of the Fermi level the density of states, per eV and atom and averaged over about 0.1 eV, is highest (0.40) at +0.80 eV. Within 1.5 eV of the Fermi level it is lowest (0.35) at −0.75 eV.", "The remaining notes are on the crystal's structure and ground state.", "The crystal's relaxation moved far from the starting structure."]}, "run_times": {"this_property": ["Our DFT code, r²SCAN single point with density of states (16 atoms, 180 k-points, 1,089-point k-mesh for the density of states): 80 s on 16 vCPUs (AMD EPYC)."]}}